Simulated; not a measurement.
{"formula": "CaFe2Al2B", "space_group": "P4/mmm", "property": "optical response and colour of a metal", "method": {"name": "r²SCAN", "program": "dft", "known_error": "In our tests on 21 metals, its reflectance near 633 nm missed the measured one by 4 percentage points in the median, but by 19 to 28 in copper, TiN and AuAl₂, and in an earlier test by 38 in VN."}, "notes": ["The spectrum is that of independent particles, without local fields or spin–orbit coupling. The free electrons' damping isn't calculated, but taken as 0.1 eV. The transitions between bands are smeared by 0.1 eV, and their lifetimes, which would smooth peaks and dips, are left out.", "A reflectance is a flat surface's at normal incidence, and the colour is that of its mirror reflection in daylight. They and ε are means over polarisations. The film is free-standing and has that mean ε, and the sunlight is AM1.5G. The sphere is far smaller than the wavelength, and a value for a range is a mean over photon energy.", "These are the figures of the magnetic order that is given, and can change much with that order. The plasma energy and colour can be far off if the moments are false. Its magnetic order, with its orbitals, has less symmetry than the structure, and so adds to any difference between polarisations. Domains, or warmth, would average that part out.", "The lowest plasmon is taken as the first energy at which ε₁ rises through zero with an ε₂ under 2, or under 5 if that zero is sharp. The strongest peak of energy loss can lie far higher. Over 8 eV ε₁ often grazes zero, so the plasmon can be many eV wide, and another zero could have counted. Its energy hasn't been tested against measurement.", "The remaining notes are on the crystal's structure and ground state.", "r²SCAN puts the magnetic metals Cr, Fe and Co too low in energy beside many of their compounds, so one that has been made can seem unstable, most of all where that element is among its competing phases.", "r²SCAN can give a metal moments that are too large, or that the real one lacks, and can choose the wrong order."], "caution": "The crystal's structure or ground state is in some doubt; see the notes after the results.", "values": {"unscreened_plasma_energy_of_free_electrons_eV": 2.81, "polarisation_of_plasmon_and_onset": "across c", "lowest_plasmon_eV": 15.47, "interband_onset_eV": null, "reflectance_percent": {"450 nm": 40, "550 nm": 42, "633 nm": 44, "650 nm": 44}, "permittivity_at_633_nm": {"ε1": 2.6, "ε2": 13}, "interband_ε2": {"0.5 eV": 40, "0.75 eV": 33, "1 eV": 24, "1.25 eV": 20, "1.5 eV": 18, "2 eV": 13, "3 eV": 10, "5 eV": 7.4}, "colour_CIELAB": {"L*": 71, "a*": 0, "b*": 2, "C*": 2}, "sunlight_absorbed_by_an_opaque_piece_percent": 51, "daylight_through_a_10_nm_film_percent": 34, "width_of_hyperbolic_range_eV": null, "absorption_of_a_small_sphere_in_water_um2_per_um3": {"400 to 700 nm": 18, "700 to 1350 nm": 6.9}, "mean_interband_ε2_from_800_to_2500_nm": 26}, "structure": {"cell": {"a": 4.011, "c": 5.635}, "sites": [["Ca", "1a", 0, 0, 0], ["Fe", "2e", 0, 0.5, 0.5], ["Al", "2h", 0.5, 0.5, 0.2431], ["B", "1b", 0, 0, 0.5]], "relaxed_in": "r²SCAN", "starting_structure": "a calculated one from the Alexandria database"}, "ground_state": {"method": "r²SCAN", "program": "dft", "energy_above_hull_meV_per_atom": 126, "magnetic_order": "antiferromagnetic"}, "notes_on_the_results": {"notes": ["The free electrons' plasma energy is 2.81 eV (3.1 across c and 2.2 along c). The plasmon is given for light polarised across c, where the crystal conducts best. That polarisation's ε₁ first rises through zero at 0.69 eV, but with an ε₂ of 37 that is too damped to count as a plasmon. The lowest zero that is sharp, or has little loss, is the plasmon at 15.47 eV.", "For light polarised across c, the ε₂ of the transitions between bands is already over 1 at 0.3 eV, the lowest energy that is looked at, so no onset is given. A clear window, in which it stays under 1 just above the plasmon, is looked for only where the plasmon lies under 5 eV.", "At 633 nm, depending on the polarisation, it reflects 43% across c and 45% along c, a contrast of 3 points by the unrounded values.", "The absorption of a small sphere of it in water has no strong, clear peak between 0.5 and 5 eV, but rises to 61 μm² per μm³ by 5 eV. The sphere's plasmon needs ε₁ near −3.5 and a small ε₂.", "From 0.37 eV to 1.81 eV, ε₁ is negative for one polarisation and positive for another, and that is the widest of several such stretches. But to count as hyperbolic it has to be larger in size than ε₂ in both, and no such range is 0.05 eV wide. Within that stretch it comes nearest at 0.48 eV, where ε is −10 + 48i across c and 12 + 43i along c.", "The order of its spins splits polarisations that the structure makes alike, so its contrast between polarisations and any hyperbolic range may owe something to that order, and aren't given as values.", "The remaining notes are on the crystal's structure and ground state.", "In its magnetic order, a distortion strains the crystal by up to 1.3%, which is averaged out in the structure that is given."]}, "run_times": {"this_property": ["r²SCAN single point with independent-particle optics (12 atoms, 490 k-points, 245-point k-mesh for the optics, 138 bands, k·p interpolation between the k-points, spin-polarised): 70 s on 16 vCPUs (Intel Xeon)."]}}